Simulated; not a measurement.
{"formula": "NaTl3Sb2Te6", "space_group": "C2/m", "property": "relaxed structure and formation energy", "method": {"name": "r²SCAN+rVV10", "program": "our DFT code"}, "notes": ["A learned potential took the relaxation's first steps, and DFT finished it. No distortion of lower symmetry was looked for, except any that an order of spins or orbitals brings, so the crystal may be unstable against one.", "The values with spin–orbit coupling rest on a further run, with no atom moved. All the others leave it out. In our tests on six compounds, our DFT code and VASP differed by 0.01 eV per atom on average in the coupling's effect on the formation energy.", "The hull is built from a list of measured and predicted phases of these elements, in the same method. Most of those were relaxed by a learned potential and then loosely by DFT, which in a few left the potential's cell as it was.", "Without spin–orbit coupling, which lowers free atoms of Tl, Pb, Bi and Po, the cohesive energy is too high.", "The states at the Fermi level are averaged over about 0.1 eV.", "A label such as Tl1 counts that element's sites, in the structure's order.", "The formation energy is relative to bcc Na, hcp Tl, rhombohedral Sb and trigonal Te.", "Our list of phases has no other structure of this formula, so none was compared."], "structure": {"cell": {"a": 7.703, "b": 13.396, "c": 7.854, "beta": 109.59}, "sites": [["Na", "2a", 0, 0, 0], ["Tl", "2d", 0, 0.5, 0.5], ["Tl", "4h", 0, 0.1596, 0.5], ["Sb", "4g", 0, 0.3309, 0], ["Te", "4i", 0.2666, 0, 0.7742], ["Te", "8j", 0.2465, 0.3281, 0.763]], "relaxed_in": "r²SCAN+rVV10", "before_relaxation": {"source": "a calculated one from the Alexandria database", "space_group": "C2/m", "cell": {"a": 7.824, "b": 13.665, "c": 7.959, "beta": 110.14}, "sites": [["Na", "2a", 0, 0, 0], ["Tl", "2d", 0, 0.5, 0.5], ["Tl", "4h", 0, 0.1593, 0.5], ["Sb", "4g", 0, 0.3297, 0], ["Te", "4i", 0.2703, 0, 0.7777], ["Te", "8j", 0.2446, 0.3267, 0.7658]]}}, "values": {"formation_energy_eV_per_atom": -0.318, "energy_above_hull_meV_per_atom": 38, "cohesive_energy_eV_per_atom": 2.72, "band_gap_eV": 0.0, "states_at_fermi_level_per_eV_per_atom": 0.44, "unenhanced_sommerfeld_coefficient_mJ_per_K2_per_mol_of_atoms": 1.04, "density_g_per_cm3": 7.16, "volume_Å3_per_atom": 31.82, "magnetic_order": "none", "formation_energy_with_spin_orbit_eV_per_atom": -0.297, "band_gap_with_spin_orbit_eV": 0.0, "states_at_fermi_level_with_spin_orbit_per_eV_per_atom": 0.42, "dimensions_of_bonding": 3, "is_polar": false, "nearest_neighbours_Å": {"Sb–Te": 3.06, "Na–Te": 3.13, "Tl–Te": 3.21}, "neighbours": {"Na": "6 Te (2 at 3.13 and 4 at 3.18 Å) [NaTe₆ octahedron, angles 87 to 93°]", "Tl1": "6 Te (2 at 3.24 and 4 at 3.25 Å) [TlTe₆ octahedron, angles 85 to 95°]", "Tl2": "6 Te (2 at 3.21, 2 at 3.23 and 2 at 3.29 Å) [TlTe₆ octahedron, angles 85 to 97°]", "Sb": "6 Te (4 at 3.06 and 2 at 3.07 Å) [SbTe₆ octahedron, angles 85 to 92°]", "Te1": "2 Sb at 3.06 Å, 1 Na at 3.13 Å and 3 Tl (2 at 3.23 and 1 at 3.24 Å)", "Te2": "2 Sb at 3.06 and 3.07 Å, 1 Na at 3.18 Å and 3 Tl (1 at 3.21, 1 at 3.25 and 1 at 3.29 Å)"}, "lowest_mixture_of_other_formulas": [{"formula": "TlSbTe2", "space_group": "R-3m", "share_of_atoms": 0.4, "formation_energy_eV_per_atom": -0.243, "structure_is_from": "the Materials Project"}, {"formula": "Tl9SbTe6", "space_group": "I4", "share_of_atoms": 0.267, "formation_energy_eV_per_atom": -0.333, "structure_is_from": "the Materials Project"}, {"formula": "NaSbTe2", "space_group": "R-3m", "share_of_atoms": 0.2, "formation_energy_eV_per_atom": -0.532, "structure_is_from": "the Materials Project"}, {"formula": "NaTe3", "space_group": "P-3c1", "share_of_atoms": 0.133, "formation_energy_eV_per_atom": -0.471, "structure_is_from": "the Materials Project"}], "energy_above_that_mixture_meV_per_atom": 38}, "notes_on_the_results": {"notes": ["Through its 6 Te, Na shares edges with 6 Tl and 6 Sb, and corners with 6 Tl. Through its 6 Te, each Tl shares edges with 2 Na, 6 Tl and 4 Sb, and corners with 2 Na and 4 Sb. Through its 6 Te, Sb shares edges with 3 Na, 6 Tl and 3 Sb, and corners with 6 Tl.", "No moments survive from a start with parallel spins."], "on_the_method": {"known_error": "On compounds with a large volume per atom in our tests, it missed measured formation enthalpies by 0.06 eV per atom and volumes by 1.7% on average. Its competing phases and elements may have used any of our builds. Put on one zero, their energies agreed within 0.13 meV per atom in nine of ten, but about one magnetic run in fifty ended in another state."}}, "run_times": {"relaxation_and_ground_state": ["The learned potential PET-MAD, first guess at the structure, which DFT may not use (12 atoms): 10 s on 4 vCPUs (Intel Xeon).", "Our DFT code, r²SCAN+rVV10 single point (12 atoms, 3×3×3 k-mesh, spin-polarised): 30 s on 4 vCPUs (Intel Xeon).", "Our DFT code, r²SCAN+rVV10 single point, 3 runs (12 atoms): from 7 s (100 k-points, spin-polarised, light settings) to 22 s (294 k-points) on 16 vCPUs, summing to 40 s.", "Our DFT code, r²SCAN+rVV10 relaxation, 2 runs (12 atoms): 28 s (96 k-points, 7 steps) and 48 s (294 k-points, 5 steps) on 16 vCPUs (Intel Xeon).", "Our DFT code, r²SCAN+rVV10 single point with band energies (12 atoms, 5×5×5 k-mesh, bands at 185 k-points): 17 s on 16 vCPUs (Intel Xeon).", "Our DFT code, r²SCAN+rVV10 single point with density of states (12 atoms, 4×4×4 k-mesh, 8×8×8 k-mesh for the density of states): 9 s on 16 vCPUs (AMD EPYC).", "Our DFT code, r²SCAN+rVV10+SOC single point with density of states (12 atoms, 4×4×4 k-mesh, 8×8×8 k-mesh for the density of states): 75 s on 16 vCPUs (Intel Xeon).", "Together these used 61 vCPU-minutes."]}}